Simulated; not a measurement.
{"formula": "FrLiPbS2", "space_group": "C2/m", "property": "refractive index and optical absorption", "method": {"name": "r²SCAN+rVV10 by independent particles, moved to HSE06's gap, without excitons, local fields, phonons or spin–orbit coupling", "program": "dft", "known_error": "In our tests on 54 crystals with direct gaps over 1.2 eV, it missed the refractive index measured below the gap by 3% on average, while Abbe numbers were about a quarter too high, and absorption near the edge was often only half the measured."}, "notes": ["If p, d or f levels of Pb form a band edge, spin–orbit coupling mixes them, which can shrink the spread between polarisations.", "The onsets share the error of HSE06's gap. In our tests on 56 compounds of Tl, Pb or Bi, HSE06 without spin–orbit coupling missed the measured gap by 0.5 eV on average, and was usually too wide.", "Coordinates of k are in the reciprocal axes of the conventional cell.", "The remaining notes are on the crystal's structure and ground state.", "Nearly all the compounds of Fr from which the hull is built are copies of like elements' compounds, so a missing competing phase is likelier than usual.", "The gap in r²SCAN+rVV10 is typically 20 to 30% too narrow, by our tests.", "With spin–orbit coupling a gap in r²SCAN+rVV10 is usually too narrow, so it needn't be nearer the real one than the gap without."], "caution": "Some of these results are doubtful; see the notes after them.", "structure": {"cell": {"a": 15.049, "b": 4.292, "c": 9.655, "beta": 91.63}, "sites": [["Fr", "4i", 0.1572, 0, 0.1754], ["Li", "4i", 0.1965, 0, 0.5622], ["Pb", "4i", 0.4418, 0, 0.2934], ["S", "4i", 0.1554, 0, 0.808], ["S", "4i", 0.3592, 0, 0.5274]], "relaxed_in": "r²SCAN+rVV10", "starting_structure": "a guess, made by putting other elements into another crystal's structure, with its cell estimated from like compounds, by learned potentials and a fit to DFT's volumes"}, "values": {"refractive_index_at_long_wavelengths": 2.23, "electronic_permittivity": 4.99, "refractive_index_at_589_nm": 2.4, "refractive_index_at_589_nm_by_polarisation": {"at 24° from c": 2.35, "along b": 2.41, "at 25° from a": 2.43}, "birefringence_at_long_wavelengths": 0.041, "birefringence_at_589_nm": 0.083, "abbe_number": null, "onset_of_direct_absorption_at_1_per_μm_eV": 2.58, "onset_above_band_gap_eV": 0.11, "onset_of_direct_absorption_at_10_per_μm_eV": 3.4, "direct_absorption_at_589_nm_per_μm": 0, "efficiency_of_an_ideal_solar_cell_0.5_μm_thick_by_direct_absorption_percent": 10.2}, "ground_state": {"method": "r²SCAN+rVV10", "program": "dft", "energy_above_hull_meV_per_atom": 7, "magnetic_order": "none"}, "notes_on_the_results": {"notes": ["Every transition is moved up by 0.36 eV, which makes the least direct gap 2.52 eV, as in HSE06. The band gap in HSE06 is 2.47 eV, and without phonons nothing is absorbed between the two.", "The transition across r²SCAN+rVV10's least direct gap, at the zone-boundary point k = (1, 0, 0), is allowed: its Kane energy 2|p|²/m is 1.29 eV, as a mean over polarisations.", "Some polarisation reaches 1 per μm at 2.53 eV, and at 2.96 eV all of them do, a spread of 0.43 eV. The first polarisation lies at 15° from a and the last along b, 90° apart.", "Up to 10 eV, the mean ε₂, smoothed by 0.1 eV, has a peak of 8.7 at 5.6 eV.", "The mean index rises by 0.2023 from 656 to 486 nm, for an Abbe number of 6.9, which doesn't count, since the crystal absorbs at or near those wavelengths.", "Sunlight (AM1.5G) offers 6.6 mA/cm² above the band gap of 2.47 eV, of which a film 500 nm thick on a mirror, with no reflection at its front, absorbs 5.1 by direct transitions. With only the radiative loss of a perfect absorber with that gap, a film's efficiency would be 10.2%.", "Spin–orbit coupling, which is left out, narrows the least direct gap by 0.19 eV, and may move the onsets by as much."]}, "run_times": {"this_property": ["HSE06 single point with band energies (10 atoms, 36 k-points, bands at 4 k-points): 31 s on 16 vCPUs (Intel Xeon).", "r²SCAN+rVV10 single point with independent-particle optics, 2 runs (10 atoms, 60 k-points): 1.7 min (1 k-point for the optics, 20 empty bands) and 17 min (55 empty bands, k·p interpolation between the k-points) on 4 vCPUs (Intel Xeon).", "Together these used 83 vCPU-minutes."]}}